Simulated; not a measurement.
{"formula": "C8H3Cl2FN2", "space_group": "P2_1/c", "property": "refractive index and optical absorption", "method": {"name": "r²SCAN+rVV10 by independent particles, moved to HSE06's gap, without excitons, local fields, phonons or spin–orbit coupling", "program": "dft", "known_error": "In our tests on three crystals of molecules or rare-gas atoms the refractive index was 6 to 9% too high, partly because their relaxed cells are denser than the measured ones."}, "notes": ["Local fields, which are strong in a molecule or a molecular ion, would lower the index most along its bonds, and can halve the birefringence.", "The onsets rest on HSE06's gap, which is too narrow in such crystals, and leave out excitons, which lower a real edge and so take back much of that error, or reverse it. In our two tests, that gap lay 0.3 and 0.4 eV above the measured edge of absorption.", "The remaining notes are on the crystal's structure and ground state.", "In a crystal of molecules, the gap in r²SCAN+rVV10 was typically 35 to 45% narrower than by G₀W₀ in our tests."], "values": {"refractive_index_at_long_wavelengths": 1.9, "electronic_permittivity": 3.62, "refractive_index_at_589_nm": 1.98, "refractive_index_at_589_nm_by_polarisation": {"at 22° from a": 1.64, "at 31° from c": 2.07, "along b": 2.19}, "birefringence_at_long_wavelengths": 0.477, "birefringence_at_589_nm": 0.555, "abbe_number": 15, "onset_of_direct_absorption_at_1_per_μm_eV": 3.68, "onset_above_band_gap_eV": 0.0, "onset_of_direct_absorption_at_10_per_μm_eV": 3.7, "direct_absorption_at_589_nm_per_μm": 0, "efficiency_of_an_ideal_solar_cell_0.5_μm_thick_by_direct_absorption_percent": 0.6}, "structure": {"cell": {"a": 3.687, "b": 14.874, "c": 14.177, "beta": 98.77}, "sites": [["C", "4e", 0.0488, 0.2462, 0.2432], ["C", "4e", 0.2252, 0.1653, 0.2767], ["C", "4e", 0.2295, 0.0858, 0.223], ["C", "4e", 0.2271, 0.1883, 0.8854], ["C", "4e", 0.405, 0.1679, 0.3732], ["C", "4e", 0.4075, 0.011, 0.2631], ["C", "4e", 0.4118, 0.5911, 0.0863], ["C", "4e", 0.4159, 0.5159, 0.1422], ["H", "4e", 0.0901, 0.0843, 0.15], ["H", "4e", 0.2713, 0.5924, 0.0135], ["H", "4e", 0.4103, 0.5516, 0.7247], ["N", "4e", 0.0458, 0.1815, 0.796], ["N", "4e", 0.404, 0.2437, 0.4273], ["Cl", "4e", 0.1797, 0.7477, 0.8717], ["Cl", "4e", 0.2221, 0.0904, 0.9524], ["F", "4e", 0.2411, 0.0581, 0.6052]], "relaxed_in": "r²SCAN+rVV10", "starting_structure": "a measured one from the Crystallography Open Database"}, "ground_state": {"method": "r²SCAN+rVV10", "program": "dft", "energy_above_hull_meV_per_atom": 247, "magnetic_order": "none"}, "notes_on_the_results": {"notes": ["Every transition is moved up by 0.69 eV, which makes the least direct gap 3.68 eV, as in HSE06. That is also its band gap.", "The transition across r²SCAN+rVV10's least direct gap, at Γ, is weak: its Kane energy 2|p|²/m is 0.76 eV, as a mean over polarisations. Several states lie at each end, and the Kane energy is summed over those at one end. The first transition at that point whose mean Kane energy is 1 eV or more lies 1.01 eV higher. But absorption is strong just above that gap, so the transition across the least direct gap doesn't describe the edge.", "Some polarisation reaches 1 per μm at 3.68 eV, and at 4.37 eV all of them do, a spread of 0.69 eV. The first polarisation lies at 39° from a and the last at 11° from a, 50° apart.", "Up to 11 eV, the mean ε₂, smoothed by 0.1 eV, has 6 peaks, of which the lowest in energy and the most prominent are 1.6 at 3.8 eV, 9.0 at 4.7 eV, 5.5 at 5.6 eV and 2.1 at 7.6 eV.", "The remaining notes are on the crystal's structure and ground state.", "Its volume ends 7% smaller than in the measured structure from which it began. The calculation leaves out thermal and zero-point expansion."]}, "run_times": {"this_property": ["HSE06 single point with band energies (64 atoms, 12 k-points, bands at 4 k-points): 54 s on 32 vCPUs (Intel Xeon).", "r²SCAN+rVV10 single point with independent-particle optics (64 atoms, 28 k-points, 14-point k-mesh for the optics, 305 bands, k·p interpolation between the k-points): 95 s on 16 vCPUs (Intel Xeon).", "r²SCAN+rVV10 single point with independent-particle optics (64 atoms, 28 k-points, 1 k-point for the optics, 95 empty bands): 1.7 min on 16 vCPUs (Intel Xeon).", "Together these used 81 vCPU-minutes."]}}